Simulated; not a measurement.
{"formula": "BiCu2F8", "space_group": "I422", "property": "magnetic ground state among collinear orders", "method": {"name": "r²SCAN", "program": "dft", "known_error": "On oxides and halides that come out as metals without a U in our tests, it told rightly whether a magnet has a net moment or is an antiferromagnet in 25 of 44, and gave moments to 32 of 38 that have no magnetic order. Its competing phases and elements may have used one too. Put on one zero, their energies agreed within 0.13 meV per atom in nine of ten, but about one magnetic run in fifty ended in another state."}, "notes": ["The moments are spins alone, and a site's is that within a sphere whose radius is about 0.4 of its atom's shortest bond.", "The values with spin–orbit coupling rest on a further run, with no atom moved and the spins started along c. All the others leave it out.", "The polarisation is averaged over about 0.1 eV.", "Without a U, r²SCAN can turn an insulating oxide or halide with moments into a metal.", "r²SCAN can give a metal moments that are too large, or that the real one lacks, and can choose the wrong order."], "caution": "Some of these results are doubtful; see the notes after them.", "structure": {"cell": {"a": 5.418, "c": 10.357}, "sites": [["Bi", "2a", 0, 0, 0], ["Cu", "4d", 0, 0.5, 0.25], ["F", "16k", 0.158, 0.3163, 0.8724]], "relaxed_in": "r²SCAN", "starting_structure": "a calculated one from the Alexandria database"}, "values": {"magnetic_order": "ferromagnetic", "kind_of_order_is_decided_in_this_method": true, "net_moment_μB_per_formula_unit": 1.0, "magnetisation_T": 0.077, "site_moments_μB": {"Cu": 0.44}, "spin_polarisation_at_fermi_level_percent": 100, "whole_band_gap_of_the_insulating_spin_eV": 1.61, "with_spin_orbit": {"sizes_of_spin_moments_μB": {"Cu": 0.44}, "net_spin_moment_μB_per_formula_unit": 1.0}, "without_it_on_the_same_k_points": {"sizes_of_spin_moments_μB": {"Cu": 0.44}, "net_spin_moment_μB_per_formula_unit": 1.0}, "list_of_orders": [{"order": "parallel spins", "energy_meV_per_magnetic_atom": 0}, {"order": "spins opposed in all of the Cu–Cu pairs at 3.83 Å, none at 5.18 Å and none at 5.42 Å", "energy_meV_per_magnetic_atom": 8.3}, {"order": "spins opposed in half of the Cu–Cu pairs at 3.83 Å, none at 5.18 Å and half at 5.42 Å", "energy_meV_per_magnetic_atom": 8.6}, {"order": "spins opposed in half of the Cu–Cu pairs at 3.83 Å, half at 5.18 Å and half at 5.42 Å", "energy_meV_per_magnetic_atom": 13.2}]}, "ground_state": {"method": "r²SCAN", "program": "dft", "energy_above_hull_meV_per_atom": 77}, "notes_on_the_results": {"notes": ["By their coarse meshes of k-points, the list's energies can be several meV off.", "This is the lowest state found from ten collinear starts. The list's distances and energies, per Cu, are from rougher runs with fewer k-points, on the structure relaxed from parallel spins. With the full k-points, and relaxed only where that promised a gain, the best other state lies 8.2 meV per Cu higher. The list leaves out further states, from +14.1 up.", "The ground state's Fermi level lies about 0.4 eV below a gap of about 0.7 eV, with 1 hole between them for every 11 atoms. It is a half-metal, with its gap in the minority spin."]}}